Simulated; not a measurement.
{"material": "amorphous Hf₄₂Zr₃₀Ti₂₈ oxide", "family": "amorphous high-κ oxides", "design": {"base": "Hf", "second": "Zr", "second_percent": 30, "third": "Ti", "third_percent": 28, "fourth": null, "fourth_percent": 0, "nitrogen": 0}, "nominal_atomic_percent": {"Hf": 14.0, "O": 66.67, "Ti": 9.33, "Zr": 10.0}, "method": "One cell of this glass, which learned potentials quenched from the melt and DFT then relaxed. One cell's values scatter about the glass's. Springs kept the hot anions from pairing. So fast a quench leaves more disorder than a real glass has, and the composition may really crystallise or unmix. VASP then calculated the cells in r²SCAN+rVV10 at one k-point, without spin. A cell counts as relaxed if no force is over 0.15 eV/Å. A learned potential proposes how the ions follow a strain or a field, and directions in which it slides are pinned. That can leave one cell's modulus a fifth too high. The moduli are Voigt's averages, an upper bound. Neighbours are counted within 1.32 times the cation's usual distance to its three nearest anions, and their means are over the cations. The mean bond length averages each kind of bond's median. The formation energy is from the elements' crystals and molecules, whose runs had their own cutoff and k-meshes, with no correction. The electrons' responses are plain r²SCAN's. The spectrum is of independent electrons on a finer mesh, with the empty bands raised by HSE06's shift. Tauc's line is fitted where α is 30,000 to 200,000 per cm, and no gap is given where it ends well below the cells' lowest transitions. The index is at 633 nm, from ε∞ in a finite field, with that spectrum's dispersion.", "check_against_measurements": {"summary": "Against measurements on dense films and bulk glasses of oxides and oxynitrides, this method's mean error, and its root-mean-square error in a change, were: density 1% low and 5% (45 cases); Young's modulus 18% low and 21% (29 cases); index 1% high and 3% (34 cases); dielectric constant κ 3% low and 37% (76 cases); Tauc gap 13% low and 23% (31 cases, and 1 with no value). Over amorphous materials of all sorts, they were 1% high and 2% for 50 bond lengths, and 1% high and 13% for 53 coordination numbers. No formation energy or thermal conductivity was compared.", "properties": {"density": {"bar": "met", "least_change_taken_as_resolved": "12%"}, "Young's modulus": {"bar": "missed, with an error in a change of 21% (23% among films), against a bar of 11% and 64% for predicting no change", "least_change_taken_as_resolved": "26%"}, "refractive index": {"bar": "missed, with an error in a change of 4.1% among films, against a bar of 3.5% and 19% for predicting no change", "least_change_taken_as_resolved": "7%"}, "dielectric constant κ": {"bar": "missed, with an error in a change of 37% (45% among films), against a bar of 15% and 90% for predicting no change", "least_change_taken_as_resolved": "57%"}, "Tauc gap": {"bar": "missed, with an error in a change of 23%, against a bar of 9% and 39% for predicting no change", "least_change_taken_as_resolved": "26%"}, "mean bond length": {"bar": "missed, with an error in a change of 2.7% among films, against a bar of 2% and 22% for predicting no change", "least_change_taken_as_resolved": "4%"}, "mean coordination number": {"bar": "missed, with an error in a change of 13% (15% among films), against a bar of 10% and 69% for predicting no change", "least_change_taken_as_resolved": "17%"}}}, "known_limit": "In the comparison with measurements, five of nine films with much La or Zr had a calculated κ of 1.6 to 1.8 times the measured one, though two of LaLuO₃ had a third too little. So a rise in κ that comes from adding either may not be real.", "atoms_in_the_cell": {"Hf": 14, "O": 66, "Ti": 9, "Zr": 10}, "density_g_per_cm3": 7.072, "youngs_modulus_gpa": 142.202, "mean_coordination": 6.576, "mean_bond_length_angstrom": 2.094, "formation_energy_ev_per_atom": -3.59, "static_dielectric_constant": 26.996, "refractive_index": 2.249, "tauc_gap_ev": 4.303, "bulk_modulus_gpa": 146.609, "shear_modulus_gpa": 53.126, "electronic_dielectric_constant": 4.859, "hse06_gap_between_levels_at_gamma_ev": 4.187, "failures": [], "structure_from_the_learned_potential": {"cubic_cell_side_angstrom": 10.522, "positions_angstrom": {"Hf": [[6.615, 0.173, 4.706], [3.833, 10.268, 2.895], [6.528, 10.214, 0.571], [3.055, 5.183, 0.62], [7.75, 5.058, 3.396], [5.956, 9.334, 7.802], [6.046, 3.868, 6.336], [3.139, 3.628, 7.812], [0.737, 10.272, 5.428], [8.746, 9.021, 2.562], [9.02, 9.812, 7.96], [5.925, 7.367, 4.646], [1.293, 7.486, 2.478], [1.621, 2.372, 2.788]], "O": [[2.319, 7.315, 0.537], [8.722, 2.426, 7.432], [3.893, 0.226, 9.615], [5.761, 8.638, 9.781], [3.58, 3.532, 3.451], [1.052, 3.746, 4.045], [9.434, 1.081, 9.405], [4.614, 6.468, 10.4], [1.19, 3.552, 7.219], [0.566, 0.022, 7.669], [2.358, 5.445, 6.548], [6.828, 0.187, 2.566], [1.458, 7.249, 8.42], [4.764, 9.246, 1.363], [10.42, 1.827, 1.868], [2.548, 9.941, 6.242], [9.533, 6.381, 9.023], [2.351, 3.27, 1.11], [8.806, 4.09, 1.906], [6.873, 2.211, 5.593], [4.802, 1.206, 4.137], [7.495, 10.192, 6.538], [1.749, 9.412, 9.807], [4.977, 4.283, 1.076], [7.485, 8.435, 1.086], [1.516, 1.474, 9.633], [0.148, 8.787, 1.357], [2.597, 8.768, 3.057], [7.774, 8.163, 8.044], [2.192, 0.578, 1.479], [8.554, 1.142, 4.046], [5.129, 9.199, 4.189], [5.049, 0.208, 6.513], [9.808, 9.016, 9.601], [7.763, 3.666, 9.873], [2.802, 1.559, 7.451], [7.225, 5.897, 0.059], [3.952, 6.689, 5.049], [8.841, 0.055, 1.219], [4.042, 3.09, 9.587], [8.996, 6.837, 3.06], [6.255, 6.577, 2.649], [6.14, 2.769, 8.238], [10.339, 3.888, 9.327], [7.028, 1.686, 0.421], [4.679, 5.1, 7.768], [7.133, 5.117, 7.738], [10.453, 9.092, 3.874], [5.596, 7.674, 6.679], [0.188, 6.241, 0.759], [4.171, 3.086, 6.078], [2.583, 5.82, 2.493], [7.142, 0.075, 9.036], [4.515, 1.45, 1.519], [7.791, 6.729, 5.571], [6.731, 3.191, 2.93], [0.98, 6.62, 4.336], [2.249, 0.896, 4.203], [10.463, 1.536, 5.815], [9.954, 8.881, 6.344], [2.344, 4.972, 9.253], [9.899, 6.025, 6.559], [7.646, 8.824, 4.225], [3.75, 8.714, 8.135], [6.118, 5.094, 4.768], [8.757, 4.034, 4.802]], "Ti": [[0.532, 7.709, 9.988], [2.441, 10.352, 8.183], [8.765, 2.377, 5.47], [3.165, 1.701, 0.077], [7.617, 1.998, 9.062], [6.2, 7.1, 0.859], [3.716, 1.121, 5.747], [4.975, 2.996, 2.451], [8.236, 6.49, 7.452]], "Zr": [[3.707, 6.875, 7.041], [0.167, 2.081, 8.039], [5.892, 4.435, 9.57], [9.259, 4.973, 0.095], [3.678, 8.596, 10.254], [2.441, 5.106, 4.419], [9.678, 7.362, 4.98], [0.639, 5.399, 8.028], [8.298, 1.925, 2.096], [0.267, 0.17, 0.397]]}}, "structure_relaxed_by_dft": {"cubic_cell_side_angstrom": 10.477, "positions_angstrom": {"Hf": [[6.583, 0.171, 4.688], [3.784, 10.193, 2.89], [6.41, 10.221, 0.577], [3.038, 5.154, 0.626], [7.704, 5.056, 3.376], [5.924, 9.31, 7.781], [6.049, 3.848, 6.306], [3.141, 3.603, 7.77], [0.743, 10.207, 5.405], [8.69, 9.014, 2.55], [8.981, 9.783, 7.931], [5.871, 7.324, 4.63], [1.235, 7.415, 2.479], [1.608, 2.363, 2.782]], "O": [[2.303, 7.263, 0.553], [8.679, 2.425, 7.385], [3.915, 0.214, 9.574], [5.73, 8.579, 9.741], [3.534, 3.475, 3.43], [1.009, 3.726, 4.036], [9.393, 1.08, 9.346], [4.595, 6.416, 10.312], [1.2, 3.531, 7.158], [0.582, 0.006, 7.635], [2.357, 5.41, 6.538], [6.81, 0.182, 2.554], [1.5, 7.22, 8.386], [4.701, 9.162, 1.37], [10.387, 1.852, 1.82], [2.553, 9.87, 6.21], [9.524, 6.377, 9.0], [2.358, 3.242, 1.102], [8.766, 4.087, 1.904], [6.841, 2.182, 5.547], [4.778, 1.212, 4.09], [7.464, 10.159, 6.525], [1.75, 9.374, 9.763], [4.95, 4.256, 1.088], [7.405, 8.447, 1.088], [1.54, 1.47, 9.579], [0.149, 8.752, 1.346], [2.54, 8.716, 3.07], [7.731, 8.13, 8.023], [2.198, 0.586, 1.489], [8.538, 1.125, 4.015], [5.094, 9.162, 4.164], [5.038, 0.206, 6.455], [9.771, 8.978, 9.559], [7.724, 3.666, 9.824], [2.803, 1.545, 7.412], [7.209, 5.893, 0.063], [3.911, 6.671, 5.025], [8.824, 0.077, 1.214], [4.044, 3.064, 9.546], [8.982, 6.831, 3.018], [6.25, 6.56, 2.641], [6.11, 2.757, 8.19], [10.293, 3.863, 9.265], [7.003, 1.706, 0.424], [4.67, 5.072, 7.726], [7.112, 5.102, 7.703], [10.401, 9.058, 3.854], [5.567, 7.654, 6.651], [0.197, 6.199, 0.785], [4.168, 3.076, 6.033], [2.557, 5.777, 2.498], [7.093, 0.081, 9.023], [4.557, 1.386, 1.474], [7.744, 6.67, 5.527], [6.699, 3.187, 2.926], [0.965, 6.577, 4.351], [2.23, 0.891, 4.2], [10.421, 1.511, 5.79], [9.905, 8.842, 6.331], [2.338, 4.926, 9.217], [9.856, 6.016, 6.537], [7.612, 8.792, 4.231], [3.744, 8.7, 8.095], [6.057, 5.072, 4.733], [8.681, 4.033, 4.815]], "Ti": [[0.523, 7.665, 9.947], [2.442, 10.292, 8.146], [8.732, 2.366, 5.442], [3.176, 1.691, 0.071], [7.587, 2.002, 9.024], [6.173, 7.095, 0.841], [3.704, 1.125, 5.702], [4.954, 2.947, 2.455], [8.21, 6.477, 7.42]], "Zr": [[3.68, 6.863, 7.021], [0.181, 2.073, 7.992], [5.852, 4.446, 9.526], [9.22, 4.953, 0.087], [3.651, 8.527, 10.205], [2.421, 5.067, 4.418], [9.617, 7.344, 4.955], [0.658, 5.373, 7.979], [8.273, 1.929, 2.087], [0.269, 0.176, 0.398]]}}, "run_times": ["melt and quench on the learned potential PET-MAD-S 1.6 (with VASP's single points, to correct its pressure), 6 runs (99 to 102 atoms): 7,162 to 9,526 s each on 4 vCPUs (AMD EPYC).", "r²SCAN+rVV10 relaxation in VASP, 6 runs (99 to 102 atoms): 422 to 8,548 s each on 16 vCPUs (AMD EPYC, Intel Xeon).", "r²SCAN response to a field in VASP, 4 runs (99 to 102 atoms): 1,162 to 2,145 s each on 16 vCPUs (AMD EPYC, Intel Xeon).", "r²SCAN+rVV10 force constants in VASP, 4 runs (99 to 102 atoms): 723 to 1,431 s each on 16 vCPUs (AMD EPYC, Intel Xeon).", "r²SCAN+rVV10 elastic constants in VASP, 5 runs (99 to 102 atoms): 1,148 to 2,291 s each on 16 vCPUs (AMD EPYC, Intel Xeon).", "HSE06 levels in VASP, 4 runs (99 to 102 atoms): 243 to 304 s each on 16 vCPUs (AMD EPYC, Intel Xeon).", "r²SCAN optical spectrum in VASP, 4 runs (99 to 102 atoms): 908 to 1,169 s each on 16 vCPUs (AMD EPYC).", "r²SCAN+rVV10 elastic constants in VASP, with no result: 1,570 s on 16 vCPUs (AMD EPYC)."]}